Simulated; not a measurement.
{"formula": "SrLaAsSe", "space_group": "R3m", "property": "point defect", "of": {"defect": "La on Sr's site"}, "method": {"name": "r²SCAN+rVV10 supercell at one k-point, searched from several starting structures in PBEsol, corrected for its size, and set against HSE06's band edges", "program": "VASP 6.6.1, with our DFT code for the band edges and the permittivity, and pydefect 0.10.1 for the correction"}, "notes": ["Charges from +1 to −1 were calculated, in a supercell of 48 atoms whose images lie 11.7 Å apart. There, at one mean-value k-point, away from Γ, VASP relaxed ten defect structures with PBEsol, and then, with r²SCAN+rVV10, the best at each charge that the defect held. A relaxation stops, often at its first step in the second functional, once it is predicted to gain under 4 meV more in the first or 8 meV in the second, and that gain is counted. One that runs out of steps may have up to 50 meV left. The size correction (after Kumagai and Oba) uses a static permittivity of 14.8 to 19.6 by axis.", "Only the nearest neighbours are listed, so longer bonds may be left out.", "The remaining notes are on the crystal's structure and ground state.", "The gap in r²SCAN+rVV10 is typically 20 to 30% too narrow, by our tests."], "caution": "Some of these results are doubtful; see the notes after them.", "values": {"host_band_gap_eV": 1.36, "stable_charges": [1, 0], "transition_levels": [{"charges": "+1/0", "above_valence_band_eV": 1.35, "below_conduction_band_eV": 0.02, "kind": "shallow donor"}], "formation_energy_with_fermi_level_at_valence_band_top_eV": {"+1": -1.27, "0": 0.08}, "formation_energy_with_fermi_level_in_mid_gap_eV": -0.59, "growth_for_these_energies": {"favours_the_defect": "most", "chemical_potentials_from_elements_at_0_K_eV": {"La": -0.44, "Sr": -0.15}, "in_equilibrium_with": ["the phases into which the crystal would decompose, in its place", "solid LaAs from the Materials Project", "solid SrSe from the Materials Project", "solid La₆As₅Se from Alexandria"]}, "opposite_growth": {"chemical_potentials_from_elements_at_0_K_eV": {"La": -2.95, "Sr": -1.88}, "in_equilibrium_with": ["the phases into which the crystal would decompose, in its place", "solid LaAs from the Materials Project", "solid SrAs from the Materials Project"], "adds_to_formation_energy_eV": 0.79}}, "structure": {"cell": {"a": 4.402, "c": 21.583}, "sites": [["Sr", "3a", 0, 0, 0], ["La", "3a", 0, 0, 0.4933], ["As", "3a", 0, 0, 0.753], ["Se", "3a", 0, 0, 0.2456]], "relaxed_in": "r²SCAN+rVV10", "starting_structure": "a calculated one from the Alexandria database"}, "ground_state": {"method": "r²SCAN+rVV10", "program": "our DFT code", "energy_above_hull_meV_per_atom": 65, "magnetic_order": "none"}, "notes_on_the_results": {"notes": ["Aligned by the mean electrostatic potential, HSE06's valence-band top lies 0.18 eV below r²SCAN+rVV10's, and its conduction-band bottom 0.08 eV above r²SCAN+rVV10's, whose gap is 1.10 eV with the supercell's settings. Unless it is said below, a deep level stays put while those edges move, so its depth changes by that edge's shift.", "The level (+1/0) is shallow: no deeper state of its electron was found by a search that began in PBEsol, and a hydrogen-like model with a calculated band mass of 0.36 free-electron masses binds it by roughly 0.016 eV.", "At a charge of +1, it has 3 As at 3.04 Å and 3 Se at 3.15 Å, where Sr had 3 As at 3.15 Å and 3 Se at 3.17 Å.", "These energies put the crystal 65 meV per atom above its competing phases of other formulas, so it is taken as level with them, which narrows the chemical potentials' range or fixes them.", "Where La has a partly filled d or f shell, its levels are less sure, since r²SCAN misplaces such a shell. Much of the conduction-band bottom lies on La, whose 4f levels r²SCAN+rVV10 misplaces, so the defect's levels are less sure than usual. At a charge of −1 the extra electrons spread widely from each of the search's usual starting structures that settled in PBEsol, whose conduction band lies too low. So four distorted starting structures were relaxed again at a k-point where that band lies 0.27 eV higher. None gave a settled structure with those electrons localised in the gap. A DX centre isn't ruled out.", "With the Fermi level less than 1.27 eV above the valence-band top its energy is below zero, so it would form until it had pushed the Fermi level back. No growth is in equilibrium with so unstable a crystal. Its own atoms' chemical potentials are on average 0.07 eV higher than those that are used, and one element's may be many times that, which would shift the formation energies, but not the levels."], "on_the_method": {"known_error": "This sort of defect wasn't checked systematically, but donors' levels deeper than 0.1 eV were 0.4 eV from measured ones on average, and anion vacancies' 0.6 eV; formation energies were 0.5 eV off for Schottky and Frenkel pairs, nearly all in halides, and a like calculation of neutral oxygen vacancies was 0.8 eV off."}}, "run_times": {"this_property": ["Our DFT code, r²SCAN single point, 2 runs (4 atoms): 5 s (108 k-points) and 9 s (338 k-points) on 4 vCPUs (AMD EPYC).", "Our DFT code, r²SCAN single point with band energies, 3 runs (4 atoms): from 5 s (108 k-points, bands at 8 k-points) to 11 s (108 k-points, bands at 69 k-points) on 4 vCPUs (AMD EPYC), summing to 24 s.", "Our DFT code, HSE06 single point (4 atoms, 108 k-points): 16 s on 16 vCPUs (AMD EPYC).", "Our DFT code, r²SCAN DFPT Γ-point phonons, permittivity and Born charges with their ground state (4 atoms, 196 k-points, further k-points of its own for the field's response): 23 s on 16 vCPUs (AMD EPYC).", "pydefect, finite-size charge corrections, 9 runs: 2 to 3 s each on 4 vCPUs (AMD EPYC), summing to 26 s.", "Its runs, timed or not, include those on the perfect crystal, and any on an element, but not those behind its hull of competing phases."]}}